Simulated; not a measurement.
{"formula": "Sc4Co2In5", "space_group": "P2/m", "property": "electric field gradients and quadrupole couplings", "method": {"name": "r²SCAN", "program": "dft", "known_error": "In our tests on 74 crystals, none a known magnet or with a U, 83 quadrupole couplings lay typically 10% from the measured ones, but small ones can be far off, and in four salts with nearly degenerate d orbitals Fe's Mössbauer splittings were mostly 1.6 to 3 times too large."}, "notes": ["The gradients are for atoms at rest. Vzz is the tensor's principal value of largest size. A coupling is the size of eQVzz/h, for the isotope's tabulated quadrupole moment Q (Stone, IAEA, INDC(NDS)-0833, 2021). A site's number counts its element's sites in the structure's order.", "Spin–orbit coupling is left out, which can move the gradients at and beside In. In our tests it moved some heavy elements' by next to nothing, and Bi's in Bi₂Se₃ by over half.", "The gradients are those of the magnetic state, whose order, uneven filling of the orbitals or slight distortion can give a site a gradient or an asymmetry that the structure's symmetry forbids. Where it makes a site's atoms differ, the largest is given. An NQR line leaves out the hyperfine field of that order, which would split it.", "The remaining notes are on the crystal's structure and ground state.", "r²SCAN can give a metal moments that are too large, or that the real one lacks, and can choose the wrong order."], "caution": "Some of these results are doubtful; see the notes after them.", "structure": {"cell": {"a": 7.456, "b": 3.318, "c": 9.117, "beta": 95.31}, "sites": [["Sc", "2m", 0.2912, 0, 0.5641], ["Sc", "2m", 0.316, 0, 0.1621], ["Co", "2n", 0.4298, 0.5, 0.3744], ["In", "1b", 0, 0.5, 0], ["In", "2n", 0.0458, 0.5, 0.3329], ["In", "2n", 0.3459, 0.5, 0.8587]], "relaxed_in": "r²SCAN", "starting_structure": "a calculated one, made by putting other elements into a structure from the Materials Project or the Crystallography Open Database and relaxing it with the learned potential PET-OMat"}, "values": {"sites": {"Sc1": {"Vzz_1e21_V_per_m2": 2.04, "asymmetry": 0.63, "isotope": "45Sc", "quadrupole_coupling_size_MHz": 10.8, "highest_NQR_line_MHz": 2.23}, "Sc2": {"Vzz_1e21_V_per_m2": 2.4, "asymmetry": 0.2, "isotope": "45Sc", "quadrupole_coupling_size_MHz": 12.8, "highest_NQR_line_MHz": 2.73}, "Co": {"Vzz_1e21_V_per_m2": -3.45, "asymmetry": 0.41, "isotope": "59Co", "quadrupole_coupling_size_MHz": 35.0, "highest_NQR_line_MHz": 7.38}, "In1": {"Vzz_1e21_V_per_m2": -14.7, "asymmetry": 0.36, "Vzz_axis": "at 60° to its shortest bond (to In)", "isotope": "115In", "quadrupole_coupling_size_MHz": 274, "highest_NQR_line_MHz": 45.2}, "In2": {"Vzz_1e21_V_per_m2": -12.2, "asymmetry": 0.02, "Vzz_axis": "at 15° to its shortest bond (to Co)", "isotope": "115In", "quadrupole_coupling_size_MHz": 228, "highest_NQR_line_MHz": 37.9}, "In3": {"Vzz_1e21_V_per_m2": -11.9, "asymmetry": 0.24, "Vzz_axis": "towards a neighbouring Co", "isotope": "115In", "quadrupole_coupling_size_MHz": 222, "highest_NQR_line_MHz": 36.7}}}, "ground_state": {"method": "r²SCAN", "program": "dft", "energy_above_hull_meV_per_atom": 0, "magnetic_order": "ferromagnetic"}, "notes_on_the_results": {"notes": ["By Löwdin's projections, In1's p orbital along the axis of Vzz holds 0.90 electrons, and the two across it 0.66 each on average; In2's p orbital along the axis of Vzz holds 0.95 electrons, and the two across it 0.73 each on average; In3's p orbital along the axis of Vzz holds 0.92 electrons, and the two across it 0.73 each on average. These counts move charge from anions to cations, so they compare only between sites with like neighbours, and to about 0.03 electron. In our tests such counts followed large changes of a gradient, but not always those of about 10%.", "At Sc1, Sc2 and Co, a coarser mesh of k-points may change the gradient by up to a quarter, or by 0.04 × 10²¹ V/m² where it is small."]}, "run_times": {"this_property": ["r²SCAN single point with electric field gradients, 2 runs (11 atoms, spin-polarised): 64 s (840 k-points) and 73 s (400 k-points) on 16 vCPUs (AMD EPYC).", "r²SCAN single point (11 atoms, 400 k-points, spin-polarised): 79 s on 16 vCPUs (AMD EPYC).", "Together these used 58 vCPU-minutes."]}}